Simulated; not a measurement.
{"subject": "Segregation of S in place of Si to the (011) twin boundary of NiSi (MnP type)", "series": ["Guests in place of Si at the (011) twin boundary of NiSi (MnP type), in which the guest changes", "S in place of Si at the grain boundaries of NiSi (MnP type), in which the boundary changes"], "method": "Plane-wave PAW r²SCAN, at a cutoff of 480 eV, with no spin–orbit coupling, zero-point energy or entropy. The periodic cell has 160 sites and one guest for every 0.66 nm² of the boundary, 8.3 Å from its images. Its size is fixed, and its second boundary, whose atoms are held, is 14.4 Å away. The learned potential PET-MAD proposed forms at the boundary from 20 starts. r²SCAN relaxed 2 of those forms, mostly the likeliest to be lowest. The perfect crystal, in a cell of 96 sites, was searched likewise. Throughout, the perfect crystal included, the guest replaces one Si atom. It may prefer another sort of site, which isn't compared here. A guest beside a vacancy wasn't tried, and a large one may lie lower there. Relaxations ran to 0.015 eV/Å, looser than the program's default, on 6 k-points with a Gaussian smearing of 0.25 eV. Each energy is a single point on 31 k-points, at a smearing of 0.15 eV, with a search for lower electronic states, extrapolated to no smearing. In those the program solves a few k-points and interpolates to the rest, which isn't its default, and the search's trials take a coarser mesh. The other cells' meshes are about as dense. The other methods are such single points on r²SCAN's lowest structures, scaled to their own volume of NiSi: PBEsol (360 eV, lengths × 0.9978) and RPBE (360 eV, lengths × 1.0162). Neighbours are an element's atoms up to 1.25 times as far as its nearest. A segregation energy is a form's energy less that of the guest's lowest form in the perfect crystal, so a negative one means that the boundary binds it. Whether the guest would dissolve or precipitate isn't tested.", "known_errors": "In our tests on 6 cases in conducting compounds, twice the area moved the lowest segregation energy by 0.03 eV on average (3% of the mean size, and at most 0.05 eV), and the change in the work of separation by 0.02 eV on average (2% of the mean size, and at most 0.03 eV). Harder searches on other potentials found a form over 0.05 eV lower, in the bulk or at the boundary, in 1 of 20 random cases, and on the faces in 1 of 20. The wider cells were of NiAl, RuAl and TiN, the searches were in those, ZrN and TaN, and neither had a silicide or an antisite.", "lab_check": "Too few measurements could be compared to pass or fail our segregation energies in conducting compounds. Against the only one, a loosely measured free energy in NiAl, r²SCAN bound the guest too strongly, by 438% of the measured size.", "clean_boundary": {"method": "r²SCAN", "crystal": "MnP type", "disorientation_deg": 62.13, "energy_J_m2": 0.279, "excess_volume_A": 0.04, "work_of_separation_J_m2": 3.16, "roomiest_hole_radius_A": 1.95, "roomiest_hole_radius_in_the_bulk_A": 1.93, "repeat_in_coincidence_cells": 1, "found_by": "A search of 854 trials on interatomic potentials, ranked by the learned PET-MAD, varied the grains' slide, the boundary's number of atoms and its repeat, at the crystal's composition. r²SCAN relaxed the lowest candidates, and this is the lowest of those that ended soundly, or the simplest that ties with it."}, "in_the_perfect_crystal": [{"form": "in place of Si", "r²SCAN": {"site_without_the_guest": {"neighbours": "6 Ni at a mean 2.34 Å and 4 Si at a mean 2.91 Å", "Voronoi_volume_A3": 12.3}, "guest_to_neighbours_A": {"Ni": [2.19, 2.32, 2.33, 2.33, 2.36, 2.36], "Si": [2.75, 2.75, 3.17, 3.28, 3.31, 3.31, 3.35, 3.35, 3.37, 3.37]}, "guest_Voronoi_volume_A3": 12.4, "largest_move_of_the_host_A": 0.08, "guest_Bader_charge_e": -0.65}}], "at_the_boundary": [{"form": "in place of Si, 2.0 Å from the plane", "such_places_per_nm2": 12.05, "r²SCAN": {"site_without_the_guest": {"neighbours": "6 Ni at a mean 2.33 Å and 3 Si at a mean 2.82 Å", "Voronoi_volume_A3": 12.2}, "guest_to_neighbours_A": {"Ni": [2.21, 2.22, 2.28, 2.28, 2.32], "Si": [2.65, 2.73, 3.21, 3.24, 3.27]}, "guest_Voronoi_volume_A3": 12.5, "largest_move_of_the_host_A": 0.22, "guest_Bader_charge_e": -0.66, "segregation_energy_eV": -0.22}}, {"form": "in place of Si, 0.9 Å from the plane", "such_places_per_nm2": 12.05, "r²SCAN": {"site_without_the_guest": {"neighbours": "6 Ni at a mean 2.34 Å and 3 Si at a mean 2.78 Å", "Voronoi_volume_A3": 12.4}, "guest_to_neighbours_A": {"Ni": [2.24, 2.29, 2.31, 2.35, 2.37, 2.4], "Si": [2.75, 2.8, 3.21, 3.31, 3.32, 3.32, 3.34, 3.35]}, "guest_Voronoi_volume_A3": 12.6, "largest_move_of_the_host_A": 0.14, "guest_Bader_charge_e": -0.65, "segregation_energy_eV": -0.11}}], "lowest_form": {"segregation_energy_eV": {"r²SCAN": -0.22, "PBEsol": -0.19, "RPBE": -0.18}, "agreement": "The methods agree on the sign. In r²SCAN, PBEsol and RPBE the boundary binds the guest. They span 0.04 eV, or 18% of the largest."}, "cohesion": {"method": "The cell is parted at the weakest cut that was found for the clean boundary (others may be as weak) by 13 Å of vacuum, with a dipole correction, and relaxed. The change in the work of separation is the guest's energy on the faces less that in its lowest form at the boundary (Rice and Wang's measure), so a positive one strengthens it and a negative one embrittles it. This is ideal brittle parting, with no plasticity, and it matters only as far as the guest gathers there. r²SCAN relaxed 2 of the potential's forms on the faces.", "lab_check": "Too few measurements could be compared to pass or fail our changes to cohesion in conducting compounds. r²SCAN had the right sign for 0 of 2 guests that mechanical tests find to strengthen NiAl's boundaries, or for 2 of 2 with the guest left where the cut finds it. No other compound was checked.", "with_the_guest_in_its_lowest_form_on_or_just_under_either_face": {"form": "in place of Si, 0.1 Å beyond the outermost plane of a face that ends in Si", "r²SCAN": {"site_without_the_guest": {"neighbours": "4 Ni at a mean 2.29 Å and 1 Si at a mean 2.49 Å"}, "guest_to_neighbours_A": {"Ni": [2.23, 2.33, 2.35, 2.37], "Si": [2.56]}, "largest_move_of_the_host_A": 0.08, "guest_Bader_charge_e": -0.65, "change_in_work_function_eV": 0.13, "segregation_energy_eV": -2.01}, "change_in_work_of_separation_eV_per_guest": {"r²SCAN": -1.78, "PBEsol": -1.73, "RPBE": -1.72}, "at_this_coverage": {"r²SCAN": {"J_m2": -0.43, "percent_of_the_clean_work": -13.6}}, "agreement": "The methods agree on the sign. In r²SCAN, PBEsol and RPBE it lowers the work of separation of the boundary. They span 0.06 eV, or 3% of the largest."}, "with_the_guest_left_where_that_cut_finds_it": "the same form"}, "structure": {"about": "The lowest form at the boundary, relaxed in r²SCAN, in Å, from the guest outwards. The boundary is normal to z.", "cell": [[5.111, 6.496, 0.0], [-5.111, 6.496, 0.0], [0.0, 0.0, 28.746]], "atoms": "S 0.00 0.00 0.00; Ni -1.62 1.35 -0.66; Ni 0.92 -0.35 1.99; Ni 1.03 -1.93 -0.65; Ni -1.54 -1.38 -0.97; Ni 0.94 1.87 -1.00; Si 1.93 -0.05 -1.81; Si 1.88 1.61 1.13; Ni -1.67 0.21 2.27; Si -2.47 -1.70 1.17; Si 0.05 -1.71 -2.75; Si -0.70 1.59 -2.77; Si -0.61 -3.26 0.13; Si -0.62 3.28 0.11; Si 2.63 -1.72 1.13; Si 0.06 1.56 3.04; Si -0.68 -1.70 3.05; Si -3.22 -0.05 -1.78; Ni 3.44 1.33 -0.63; Si -3.26 1.53 1.12; Ni 0.95 -3.02 2.05; Ni -1.61 2.82 2.07; Ni -1.63 -0.38 -3.51; Ni 3.55 -1.36 -0.99; Ni 0.92 0.20 -3.85; Ni 3.50 0.22 2.05; Ni 0.94 3.48 2.07; Si 1.90 -0.03 3.99; Si -2.52 3.21 -1.79; Si -2.53 -3.28 -1.77; Ni -1.58 -3.67 2.11; Ni 1.01 2.86 -3.53; Ni -4.17 -0.42 2.08; Ni 1.03 4.61 -0.59; Ni 0.92 -4.62 -1.00; Ni 3.49 -0.40 -3.54; Si 5.09 0.03 0.11; Ni -1.56 -3.06 -3.86; Si -3.21 0.01 4.07; Ni 1.00 -3.65 -3.54; Ni -1.56 1.33 4.78; Ni 0.89 -1.95 4.82; Si 1.87 -1.75 -4.65; Ni -1.56 3.45 -3.88; Si -2.51 1.49 -4.65; Si 0.06 4.80 -2.71; Si 2.60 1.49 -4.64; Ni 0.98 1.87 5.14; Ni -1.65 -1.36 5.15; Si -0.68 -0.14 -5.60; Si -0.68 -4.94 -2.73; Ni -4.18 0.19 -3.87; Si -0.74 4.79 3.03; Si 2.50 -3.25 4.03; Si 2.51 3.26 4.05; Si 0.08 -4.95 3.03; Si 0.02 -0.06 5.92; Si -3.23 -1.75 -4.64; Ni 3.54 1.32 4.74; Ni 3.45 -1.36 5.13; Si 0.05 3.11 -5.61; Si 0.04 -3.39 -5.61; Ni 1.00 1.16 -6.38; Ni 0.87 4.58 4.77; Si -0.69 3.20 5.92; Si -0.70 -3.31 5.92; Ni -1.64 -2.09 -6.39; Ni 0.92 -1.50 -6.73; Ni 0.98 -4.62 5.16; Ni -1.56 1.74 -6.73; Si 4.43 -0.14 -5.62; Si 1.86 -1.70 6.89; Si -2.52 1.55 6.88; Si 2.59 1.55 6.86; Ni -4.11 1.16 -6.39; Si -3.26 -1.69 6.87; Ni 3.55 1.74 -6.72; Ni -1.57 -0.40 7.66; Ni -1.64 4.41 -6.38; Si -2.50 -0.20 -7.52; Si 2.60 -0.20 -7.52; Ni 0.99 0.19 8.00; Ni 0.91 2.85 7.66; Si 1.87 3.04 -7.52; Ni 0.92 5.00 -6.72; Ni 3.54 -0.40 7.67; Si 1.87 -3.45 -7.52; Ni 0.91 -3.65 7.67; Si 0.03 1.40 -8.47; Si -0.67 -1.85 -8.47; Ni -1.65 -3.06 8.00; Si -0.01 6.45 5.92; Ni -1.65 3.44 8.01; Si -0.69 1.49 8.78; Si 0.03 -1.75 8.78; Ni -4.13 0.19 8.00; Ni 0.99 -0.53 -9.24; Si -0.67 4.65 -8.47; Ni -1.54 0.02 -9.62; Ni -1.64 2.72 -9.24; Si 0.03 -5.10 -8.47; Si 0.03 4.74 8.78; Si -2.52 -0.14 9.74; Si 2.59 -0.14 9.75; Ni -1.64 -3.78 -9.24; Ni -4.12 -0.53 -9.24; Si -0.70 -5.01 8.78; Ni 0.90 -3.23 -9.62; Ni 0.90 3.27 -9.62; Ni 3.57 0.02 -9.62; Si 1.86 3.10 9.74; Si 1.86 -3.39 9.75; Si 1.94 1.34 -10.35; Ni 0.91 1.16 10.52; Si 2.52 -1.90 -10.35; Si -2.59 -1.90 -10.35; Ni -1.57 -2.09 10.52; Si -3.17 1.34 -10.35; Ni 0.98 -1.50 10.86; Ni -1.64 1.74 10.86; Si 0.08 -0.19 -11.36; Ni -1.57 4.41 10.52; Ni 3.47 1.74 10.86; Si -0.70 -0.20 11.65; Si -0.72 3.06 -11.36; Ni 0.91 -5.34 10.52; Si -0.72 -3.43 -11.36; Ni 0.99 4.99 10.85; Si 0.04 3.04 11.65; Si 0.04 -3.45 11.65; Si 4.41 -0.20 11.65; Ni -1.60 1.14 -12.31; Ni 0.95 1.79 -12.31; Ni -1.60 -1.46 -12.31; Ni 0.95 -2.11 -12.31; Si 1.88 1.40 12.60; Ni 3.51 1.14 -12.31; Ni 3.51 -1.46 -12.31; Si -2.54 -1.85 12.60; Si 0.08 6.31 -11.36; Si 2.57 -1.85 12.60; Si -3.23 1.40 12.60; Ni 0.95 4.39 -12.31; Ni 0.95 -4.71 -12.31; Si 1.83 -0.19 -13.26; Ni 0.91 -0.53 13.37; Si -3.28 -0.18 -13.26; Ni -1.57 2.72 13.37; Si -2.48 3.06 -13.26; Ni -1.66 0.02 13.76; Si 2.63 3.06 -13.26; Ni -1.57 -3.78 13.37; Ni -4.20 -0.53 13.37; Ni 1.01 -3.23 13.76; Ni 1.01 3.26 13.75; Ni 3.45 0.02 13.75; Si -0.03 1.34 -14.27; Si -0.61 -1.90 -14.27; Si -0.61 4.59 -14.27; Si -0.03 -5.15 -14.27"}, "run_times": ["relaxations with the learned potential PET-MAD, which propose the guest's sites, 3 runs (96 to 160 atoms): 58 to 137 s each on 16 vCPUs (AMD EPYC, Intel Xeon).", "r²SCAN relaxation, 6 runs (96 to 160 atoms): 98 to 330 s each on 8 vCPUs (AMD EPYC, Intel Xeon).", "r²SCAN single point, with a search for lower electronic states, in the DFT code, 2 runs (96 atoms): 336 to 440 s each on 8 vCPUs (AMD EPYC).", "PBEsol stresses of the perfect crystal, for its lattice, in the DFT code (8 atoms): 54 s on 16 vCPUs (AMD EPYC).", "PBEsol single point, with a search for lower electronic states, in the DFT code, 2 runs (96 atoms): 165 to 244 s each on 8 vCPUs (AMD EPYC).", "RPBE stresses of the perfect crystal, for its lattice, in the DFT code (8 atoms): 49 s on 16 vCPUs (AMD EPYC).", "RPBE single point, with a search for lower electronic states, in the DFT code, 2 runs (96 atoms): 156 to 219 s each on 8 vCPUs (AMD EPYC).", "r²SCAN single point, with a search for lower electronic states, in the DFT code, 3 runs (160 atoms): 39 to 70 s each on one H200.", "r²SCAN single point, with a search for lower electronic states, in the DFT code, 2 runs (160 atoms): 794 to 810 s each on 16 vCPUs (AMD EPYC).", "PBEsol single point, with a search for lower electronic states, in the DFT code, 4 runs (160 atoms): 21 to 27 s each on one H200.", "RPBE single point, with a search for lower electronic states, in the DFT code, 4 runs (160 atoms): 23 to 38 s each on one H200.", "r²SCAN relaxation, 4 runs (160 atoms): 13 to 18 s each on one H200."]}